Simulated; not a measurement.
{"formula": "Ca2Pd6Sn", "space_group": "P-3m1", "property": "plasma frequency and Fermi velocity", "method": {"name": "r²SCAN", "program": "The DFT code and BoltzTraP2 26.3.1", "known_error": "In our tests on 28 metals, its plasma frequencies missed the measured ones by 13% in the median and were mostly too high, most of all in the magnets Fe and FeSn, at 1.7 and 2.6 times the measured."}, "notes": ["BoltzTraP2 interpolated the bands from 165 irreducible k-points. The sums over the Fermi surface are at 300 K, without spin–orbit coupling. The plasma frequency is Drude's, unscreened. All electrons are taken to have one mean free path λ, which isn't calculated. Correlations that make electrons heavier are left out."], "values": {"plasma_frequency_eV": 4.37, "rms_fermi_velocity_1e5_m_per_s": 6.62, "resistivity_times_mean_free_path_1e-16_ohm_m2": 17.8, "lowest_plasma_frequency_eV": 3.72, "highest_plasma_frequency_eV": 5.44, "resistivity_times_mean_free_path_along_best_axis_1e-16_ohm_m2": 12.6, "resistivity_times_mean_free_path_along_worst_axis_1e-16_ohm_m2": 22.5}, "structure": {"cell": {"a": 5.718, "c": 6.026}, "sites": [["Ca", "2d", "1/3", "2/3", 0.169], ["Pd", "6i", 0.1744, 0.8256, 0.6788], ["Sn", "1a", 0, 0, 0]], "relaxed_in": "r²SCAN", "starting_structure": "a calculated one from the Alexandria database"}, "ground_state": {"method": "r²SCAN", "program": "dft", "energy_above_hull_meV_per_atom": 60, "magnetic_order": "none"}, "notes_on_the_results": {"notes": ["The plasma frequency is 3.72 eV in the ab plane and 5.44 along c, with a root mean square of 4.37. On their own k-mesh, these sums have 0.32 states per eV and atom at the Fermi level.", "The resistivity times λ is 22.5 × 10⁻¹⁶ Ω m² in the ab plane and 12.6 along c, with a harmonic mean of 17.8."]}, "run_times": {"this_property": ["r²SCAN single point with band energies (9 atoms, 336 k-points, bands at 62 k-points): 20 s on 4 vCPUs (Intel Xeon).", "r²SCAN single point with band energies, 2 runs (9 atoms, 336 k-points): 15 s (bands at 165 k-points) and 18 s (bands at 320 k-points) on 16 vCPUs (Intel Xeon).", "BoltzTraP2, band interpolation and Boltzmann transport, 2 runs (9 atoms, 6 bands): 4 s (62 irreducible k-points) and 5 s (165 irreducible k-points) on 4 vCPUs (AMD EPYC).", "Together these used 11 vCPU-minutes."]}}